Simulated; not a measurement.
{"molecule": "HF", "what": "How hydrogen fluoride ionises, takes up an electron and breaks into ions, in the gas", "formula": "HF", "about": "Each species is calculated as one molecule in vacuum, in its lowest form found. Molecules are chosen to fill series, and some have never been made.", "series": ["The ions of MH, in the gas", "Ions by the loss of H from MH, in the gas"], "method": {"program": "PySCF 2.15.1, with density fitting. Our own code converges most of its orbitals, by direct minimisation, moves the atoms, and does some of its sums in a faster order.", "structures": "Relaxed in ωB97X-D3(BJ) and def2-TZVP (def2-SVP on C and H past 12 atoms), with core potentials beyond Kr, and with diffuse s and p functions for an anion. Differences of its forces gave the harmonic vibrations. Hirshfeld's charges and spins rest on spherical, spin-restricted Hartree–Fock atoms in their ground configurations, with fractional fillings.", "search": "A neutral's shapes, conformers and spins were searched with the learned potential OrbMol-v2, and then with DFT. Each ion was relaxed in its likely spins, first in def2-SVP, from the neutral's structure, from forms that the potential proposed and, with up to 8 atoms, from stretched and bent ones. It's the lowest form that any start reached, even if its bonds changed. Other isomers weren't searched for, and may lie lower.", "energies": "Differences of single points on those structures, with all electrons and scalar relativity (X2C), in x2c-TZVPPall with diffuse s, p and d functions (on H, x2c-TZVPall with a diffuse s). Each electronic state is the lowest found in ωB97X-D3(BJ), and the other methods start from it. Open shells are unrestricted, and so is a singlet where that was found to lower it. The main method is ωB97M-V, whose VV10 term is added after convergence, and B2GP-PLYP is a double hybrid. Each species has the spin that is lowest in ωB97M-V, unless all three other functionals put another lower. PBE0, and r²SCAN more so, tend to spread a hole or an extra electron too widely, which makes such ions too stable. An anion counts only if it holds its electron, in ωB97M-V and at its own structure, since the energy of one that doesn't depends on the basis.", "CCSD(T)": "On BHandHLYP's determinant of the same state, in x2c-QZVPPall with diffuse s to f functions (on H, x2c-TZVPPall with diffuse s and p). The empty orbitals are cut to the natural ones with fillings over about 10⁻⁴, and MP2 adds the rest. The valence is correlated, with the outer core of groups 1 to 12 and the filled d shell of groups 13 and 14. It isn't extrapolated to a complete basis.", "shared_terms": "Every method's value includes the same spin–orbit shift, from two-component X2C with Boettger's screening, in a split-valence basis, with 30% exact and 70% non-collinear Slater exchange, whose spin part is scaled where a transition metal's spin would otherwise change. In tests that scaling itself lowered a state by up to 0.14 eV (2% of an ionisation energy), and which states had it isn't recorded. The shift can also miss much of a degenerate level's lowering, which matters most in small radicals of heavy metals. Adiabatic values and thresholds are for 0 K, with the same unscaled zero-point energies. Vertical ones have none. An affinity is positive where the anion lies below the neutral.", "neutrals_whose_search_was_refined_in_PBE0-D3(BJ)_in_dft": ["HF"]}, "checks_against_measurements": ["On 58 measured vertical ionisation energies of main-group molecules (all closed-shell, and mostly halides, hydrides and organics), ωB97M-V is off by a mean of 0.14 eV (1.3%), which passes the limit of 3% that was set beforehand, as do its trends. Its mean signed error is -0.7%, and its largest is 0.64 eV. Its differences between related molecules are 8% off, and 123 of the 123 that are clearly not zero have the right sign. The other methods' mean errors are PBE0-D3(BJ) 2.6% on 58, r²SCAN-D4 3.9% on 58, B2GP-PLYP-D3(BJ) 1.5% on 58, CCSD(T) 0.8% on 57.", "On 34 measured adiabatic ionisation energies of main-group molecules (mostly small hydrides, halides and alkyls, and none of Ga, In, Sn or Zn), ωB97M-V is off by a mean of 0.16 eV (1.6%), which passes the limit of 3% that was set beforehand, as do its trends. It had no case like this one, so this counts as unchecked.", "On 16 measured thresholds of dissociative ionisation (of halomethanes, three hydrides and three carbonyls), ωB97M-V is off by a mean of 0.25 eV (2.1%), which passes the limit of 3% that was set beforehand, as do its trends. It had no case like this one, so this counts as unchecked.", "Vertical affinities and the other thresholds have no check of their own."], "check_of_the_search": "120 of these molecules, of up to 25 atoms, were drawn at random and calculated again from other starts, with twice the search. Of 63 main-group ones, 59 kept their ionisation energies and adiabatic affinity within 0.05 eV (about 0.5% of an ionisation energy), and in 1 a value changed by over 0.2 eV or only one search found the ion. Of 57 with a transition metal, 54 kept their ionisation energies and adiabatic affinity within 0.05 eV (about 0.5% of an ionisation energy), and in none a value changed by over 0.2 eV or only one search found the ion.", "check_in_a_second_code": "Psi4 1.11 repeated ωB97M-V's single points for 56 small molecules drawn at random, from its own first guess and with no search for the electronic state. Of 99 adiabatic ionisation energies and affinities, 88 agree within 0.02 eV (about 0.2% of an ionisation energy, or 1% of an affinity), and 9 differ by over 0.1 eV. In 8 of those Psi4's total energies are the higher, as they would be if it stopped in a higher state. The median difference is 0.3 meV. ", "ionisation": {"vertical_ionisation_energy": {"eV": {"ωB97M-V": 16.1, "PBE0-D3(BJ)": 16.06, "r²SCAN-D4": 16.06, "B2GP-PLYP-D3(BJ)": 16.13, "CCSD(T)": 16.17}, "agreement": "They agree on its sign, and span 0.11 eV (1% of ωB97M-V's).", "of_which_eV": {"spin–orbit": 0.0}}, "adiabatic_ionisation_energy": {"eV": {"ωB97M-V": 15.87, "PBE0-D3(BJ)": 15.84, "r²SCAN-D4": 15.83, "B2GP-PLYP-D3(BJ)": 15.92, "CCSD(T)": 15.97}, "agreement": "They agree on its sign, and span 0.14 eV (1% of ωB97M-V's).", "of_which_eV": {"zero-point": -0.07, "spin–orbit": 0.0}}, "the_ion's_relaxation_from_the_neutral's_structure_in_ωB97M-V_eV": -0.17, "the_orbital_that_is_emptied_in_ωB97M-V": {"percent_on": {"F 2p": 100}, "rms_radius_Å": 0.7, "without_that_electron_it_is_a": "doublet"}}, "attachment": {"notes": ["At the neutral's structure, HF⁻ isn't bound in these calculations, so no vertical affinity is given.", "No form of HF⁻ was found that holds its electron and lies less than 1 eV above HF, in ωB97X-D3(BJ) and without zero-point energy."]}, "breaking": {"a_threshold_is": "The least energy that an electron has to bring, for two parts at rest in their lowest forms. An ion can appear later than that, since no barrier or rate of breaking is calculated, and attachment happens only at the molecule's resonances, which aren't calculated either. A negative threshold means that the step gives out energy. To break a bond into neutrals or an ion pair, an electron usually has to excite the molecule first, which can take several eV more than the energy given. Only the breaks that are listed were calculated, and another, such as one within a ligand or the loss of H2 or HX, may need less.", "breaks": [{"parts": [{"species": "F", "name": "fluorine atom", "spins": {"F": "doublet", "F⁺": "triplet", "F⁻": "singlet"}, "in_ωB97M-V_eV": {"adiabatic ionisation energy": 17.43, "adiabatic electron affinity": 3.34}}, {"species": "H", "name": "hydrogen atom", "spins": {"H": "doublet", "H⁺": "singlet", "H⁻": "singlet"}, "in_ωB97M-V_eV": {"adiabatic ionisation energy": 13.45, "adiabatic electron affinity": 0.76}}], "thresholds": [{"bond dissociation energy at 0 K": "HF → F + H", "eV": {"ωB97M-V": 5.75, "PBE0-D3(BJ)": 5.63, "r²SCAN-D4": 5.68, "B2GP-PLYP-D3(BJ)": 5.68, "CCSD(T)": 5.8}, "agreement": "They agree on its sign, and span 0.17 eV (3% of ωB97M-V's).", "of_which_eV": {"zero-point": -0.26, "spin–orbit": 0.0}}, {"dissociative ionisation": "e⁻ + HF → F⁺ + H + 2 e⁻", "eV": {"ωB97M-V": 23.18, "PBE0-D3(BJ)": 23.06, "r²SCAN-D4": 23.21, "B2GP-PLYP-D3(BJ)": 23.05, "CCSD(T)": 23.13}, "agreement": "They agree on its sign, and span 0.16 eV (1% of ωB97M-V's).", "of_which_eV": {"zero-point": -0.26, "spin–orbit": 0.0}, "dissociation_energy_of_HF⁺_into_these_in_ωB97M-V_eV": 7.31}, {"dissociative ionisation": "e⁻ + HF → F + H⁺ + 2 e⁻", "eV": {"ωB97M-V": 19.2, "PBE0-D3(BJ)": 19.26, "r²SCAN-D4": 19.29, "B2GP-PLYP-D3(BJ)": 19.26, "CCSD(T)": 19.4}, "agreement": "They agree on its sign, and span 0.20 eV (1% of ωB97M-V's).", "of_which_eV": {"zero-point": -0.26, "spin–orbit": 0.0}, "dissociation_energy_of_HF⁺_into_these_in_ωB97M-V_eV": 3.33}, {"dissociative attachment": "e⁻ + HF → F⁻ + H", "eV": {"ωB97M-V": 2.41, "PBE0-D3(BJ)": 2.41, "r²SCAN-D4": 2.4, "B2GP-PLYP-D3(BJ)": 2.33, "CCSD(T)": 2.46}, "agreement": "They agree on its sign, and span 0.13 eV (5% of ωB97M-V's).", "of_which_eV": {"zero-point": -0.26, "spin–orbit": 0.0}}, {"dissociative attachment": "e⁻ + HF → F + H⁻", "eV": {"ωB97M-V": 4.98, "PBE0-D3(BJ)": 5.04, "r²SCAN-D4": 5.0, "B2GP-PLYP-D3(BJ)": 5.17, "CCSD(T)": 5.08}, "agreement": "They agree on its sign, and span 0.19 eV (4% of ωB97M-V's).", "of_which_eV": {"zero-point": -0.26, "spin–orbit": 0.0}}, {"ion pair": "e⁻ + HF → F⁻ + H⁺ + e⁻", "eV": {"ωB97M-V": 15.86, "PBE0-D3(BJ)": 16.04, "r²SCAN-D4": 16.0, "B2GP-PLYP-D3(BJ)": 15.9, "CCSD(T)": 16.06}, "agreement": "They agree on its sign, and span 0.20 eV (1% of ωB97M-V's).", "of_which_eV": {"zero-point": -0.26, "spin–orbit": 0.0}}]}], "notes": ["In ωB97M-V the lowest dissociative ionisation here is e⁻ + HF → F + H⁺ + 2 e⁻, at 19.20 eV. It's the lowest in the other methods too.", "In ωB97M-V the lowest dissociative attachment here is e⁻ + HF → F⁻ + H, at 2.41 eV. It's the lowest in the other methods too."]}, "structures": [{"species": "HF", "spin": "singlet", "in_ωB97X-D3(BJ)": {"parts": [{"part": "F", "count": 1, "Hirshfeld_charge_e": -0.23}, {"part": "H", "count": 1, "distances_Å": {"F–H": 0.922}, "Hirshfeld_charge_e": 0.23}], "zero_point_energy_eV": 0.256, "harmonic_wavenumbers_cm⁻¹": "4134", "atoms_Å": "F 0.000 0.000 0.000; H -0.915 -0.108 0.044"}}, {"species": "HF⁺", "spin": "doublet", "⟨S²⟩_in_ωB97M-V": 0.75, "starts_relaxed": {"by DFT": 4}, "in_ωB97X-D3(BJ)": {"parts": [{"part": "F", "count": 1, "Hirshfeld_charge_e": 0.55, "Hirshfeld_spin": 0.98}, {"part": "H", "count": 1, "distances_Å": {"F–H": 1.012}, "Hirshfeld_charge_e": 0.45, "Hirshfeld_spin": 0.02}], "zero_point_energy_eV": 0.189, "harmonic_wavenumbers_cm⁻¹": "3046", "atoms_Å": "F 0.000 0.000 0.000; H -1.005 -0.104 0.061"}}], "run_times": ["ωB97X-D3(BJ) relaxations of a neutral species, with its vibrations, and its single points in four functionals and with spin–orbit coupling, and its ions at that structure, its Hartree–Fock orbitals and its dipole in small fields, in PySCF, 3 runs (1 to 2 atoms): 6 to 14 s each on 4 vCPUs (AMD EPYC).", "CCSD(T) in a quadruple-zeta basis, in PySCF, 8 runs (1 to 2 atoms): 4 to 8 s each on 4 vCPUs (AMD EPYC).", "ωB97X-D3(BJ) relaxations of a cation, with its vibrations, and its single points in four functionals and with spin–orbit coupling, in PySCF, 3 runs (1 to 2 atoms): 4 to 16 s each on 4 vCPUs (AMD EPYC).", "ωB97X-D3(BJ) relaxations of an anion, in PySCF (2 atoms): 16 s on 4 vCPUs (AMD EPYC).", "ωB97X-D3(BJ) relaxations of an anion, with its vibrations, and its single points in four functionals and with spin–orbit coupling, in PySCF, 2 runs (1 atoms): 4 to 13 s each on 4 vCPUs (AMD EPYC)."]}